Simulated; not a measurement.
{"formula": "InAsS3", "space_group": "Cmc2_1", "property": "point defect", "of": {"defect": "Se on As's site"}, "method": {"name": "r²SCAN+rVV10 supercell at one k-point, searched from several starting structures in PBEsol, corrected for its size, and set against HSE06's band edges", "program": "VASP 6.6.1, with our DFT code for the band edges and the permittivity, and pydefect 0.10.1 for the correction"}, "notes": ["Charges from +1 to −1 were calculated, in a supercell of 50 atoms whose images lie 9.7 Å apart. There, at one mean-value k-point, away from Γ, VASP relaxed eleven defect structures with PBEsol, and then, with r²SCAN+rVV10, the best at each charge that the defect held. A relaxation stops, often at its first step in the second functional, once it is predicted to gain under 4 meV more in the first or 8 meV in the second, and that gain is counted. One that runs out of steps may have up to 50 meV left. The size correction (after Kumagai and Oba) uses a static permittivity of 8 to 96 by axis.", "Only the nearest neighbours are listed, so longer bonds may be left out.", "The remaining notes are on the crystal's structure and ground state.", "The gap in r²SCAN+rVV10 is typically 20 to 30% too narrow, by our tests."], "caution": "Some of these results are doubtful; see the notes after them.", "values": {"host_band_gap_eV": 1.5, "stable_charges": [1, -1], "further_charges_may_be_stable": true, "transition_levels": [{"charges": "+1/-1", "above_valence_band_eV": 0.66, "below_conduction_band_eV": 0.83}], "formation_energy_with_fermi_level_at_valence_band_top_eV": {"+1": 0.28, "0": 0.98, "-1": 1.6}, "formation_energy_with_fermi_level_in_mid_gap_eV": 0.85, "growth_for_these_energies": {"favours_the_defect": "most", "chemical_potentials_from_elements_at_0_K_eV": {"Se": 0.0, "As": -0.43}, "in_equilibrium_with": ["the phases into which the crystal would decompose, in its place", "elemental S", "elemental Se", "solid As₂S₃ from the Materials Project"]}, "capture_of_a_carrier": {"charge_before": 1, "captures": "electron", "zero_phonon_line_eV": 0.8, "relaxation_energy_eV": 0.8, "mean_phonon_energy_meV": 19, "huang_rhys_factor": 41.9, "classical_barrier_to_nonradiative_capture_eV": 0.0, "emission_peak_if_radiative_eV": null, "emission_width_at_300_K_eV": null}}, "structure": {"cell": {"a": 3.692, "b": 18.704, "c": 6.313}, "sites": [["In", "4a", 0, 0.164, 0], ["As", "4a", 0, 0.3546, 0.001], ["S", "4a", 0, 0.0803, 0.3419], ["S", "4a", 0, 0.2505, 0.6501], ["S", "4a", 0, 0.4137, 0.3225]], "relaxed_in": "r²SCAN+rVV10", "starting_structure": "a calculated one from the Alexandria database"}, "ground_state": {"method": "r²SCAN+rVV10", "program": "our DFT code", "energy_above_hull_meV_per_atom": 40, "magnetic_order": "none"}, "notes_on_the_results": {"notes": ["Aligned by the mean electrostatic potential, HSE06's valence-band top lies 0.21 eV below r²SCAN+rVV10's, and its conduction-band bottom 0.17 eV above r²SCAN+rVV10's, whose gap is 1.12 eV with the supercell's settings. Unless it is said below, a deep level stays put while those edges move, so its depth changes by that edge's shift.", "The level (+1/−1) takes more than one electron at once, but there the charge 0 lies 0.04 eV higher, so near that a negative U isn't shown.", "At a charge of +1, it has 3 S at 2.27 to 2.43 Å, where As had 3 S at 2.31 to 2.43 Å. At a charge of −1, it has 2 S at 2.23 Å, where As had 3 S at 2.31 to 2.43 Å (of which 1 S is now 2.97 Å away), and lies 0.8 Å off the site.", "These energies put the crystal 40 meV per atom above its competing phases of other formulas, so it is taken as level with them, which narrows the chemical potentials' range or fixes them.", "At a charge of +1 the defect can capture an electron from the conduction-band bottom, which frees 0.80 eV. The atoms then move, by 5.8 amu^½ Å in mass-weighted distance, and give 0.80 eV to phonons, so the emission peaks at 0.00 eV. Of that relaxation, 0.11 eV is the correction for the cell's size, mostly for the ions' polarisation beyond it. The motion and its forces are only those within the cell. By the forces that set off that motion, the phonons' mean energy is 19 meV, and so the Huang–Rhys factor is 42. That makes the band 0.29 eV wide at half its height in the cold, and 0.49 eV at 300 K. The two states' parabolas cross 0.00 eV up, which is the classical barrier to capture without light. Any error in HSE06's gap passes into these energies. This capture is at the level (+1/0), 0.70 eV above the valence-band top and 0.80 eV below the conduction-band bottom. That isn't among the levels above, since the state at a charge of 0 misses being stable by 0.04 eV where it comes nearest. In that state, with one unpaired electron and 62% of the atoms' spin on one Se and one S, it has 2 S at 2.24 Å, where As had 3 S at 2.31 to 2.43 Å (of which 1 S is now 2.92 Å away), and lies 0.3 Å off the site. Stiff modes rule the phonons' mean energy, so the Huang–Rhys factor is a lower bound. By these energies so much of what the capture frees goes to phonons that it would hardly give light, so its peak and width are only for information. In our tests in GaN, this method's emission peaks were 0.15 to 0.9 eV too low."], "on_the_method": {"known_error": "Twenty donors' levels were 0.15 eV from measured ones on average, but the seven deeper than 0.1 eV were 0.4 off and the worst 1.4; formation energies were 0.5 eV off for Schottky and Frenkel pairs, nearly all in halides, and a like calculation of neutral oxygen vacancies was 0.8 eV off."}}, "run_times": {"this_property": ["Our DFT code, r²SCAN single point, 2 runs (10 atoms): 10 s (40 k-points) and 15 s (200 k-points) on 4 vCPUs (AMD EPYC).", "Our DFT code, r²SCAN single point with band energies, 3 runs (10 atoms, 40 k-points): from 10 s (bands at 8 k-points) to 21 s (bands at 63 k-points) on 4 vCPUs (AMD EPYC), summing to 45 s.", "Our DFT code, HSE06 single point with band energies (10 atoms, 100 k-points, bands at 2 k-points): 2.2 min on 16 vCPUs (Intel Xeon).", "Our DFT code, r²SCAN single point with band energies (10 atoms, 135 k-points, bands at 4 k-points): 17 s on 4 vCPUs (Intel Xeon).", "Our DFT code, r²SCAN DFPT Γ-point phonons, permittivity and Born charges with their ground state (10 atoms, 60 k-points, 240-point k-mesh for the density and further k-points of its own for the field's response): 67 s on 16 vCPUs (Intel Xeon).", "pydefect, finite-size charge corrections, 11 runs: 2 to 3 s each on 4 vCPUs (Intel Xeon), summing to 24 s.", "Its runs, timed or not, include those on the perfect crystal, and any on an element, but not those behind its hull of competing phases."]}}